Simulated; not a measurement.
{"formula": "GdNi2Sn2", "space_group": "P4/nmm", "property": "magnetic moments under pressure", "method": {"name": "r²SCAN, from cells of slightly less and more volume with the shape and atoms relaxed, at 0 K", "program": "dft", "known_error": "In our tests of r²SCAN on three strongly magnetic metals, the net moment's fall with pressure was within 12% of the measured one in two of them, but three times too small in YFe₂, and in 29 crystals whose d ln m/d ln V was 1 or more, another meta-GGA found no magnetic order in half, and typically differed by a factor of two in the rest."}, "notes": ["The values leave out spin–orbit coupling.", "The remaining notes are on the crystal's structure and ground state.", "r²SCAN can choose the wrong magnetic order in a metal."], "caution": "Some of these results are doubtful; see the notes after them.", "structure": {"origin_choice": 2, "cell": {"a": 4.365, "c": 10.104}, "sites": [["Gd", "2c", 0.25, 0.25, 0.2373], ["Ni", "2a", 0.75, 0.25, 0], ["Ni", "2c", 0.25, 0.25, 0.629], ["Sn", "2b", 0.75, 0.25, 0.5], ["Sn", "2c", 0.25, 0.25, 0.8741]], "relaxed_in": "r²SCAN", "starting_structure": "a calculated one from the Open Quantum Materials Database"}, "values": {"log_moment_slope_with_log_volume": 0.04, "hydrostatic_bulk_modulus_GPa": 108}, "ground_state": {"method": "r²SCAN", "program": "dft", "energy_above_hull_meV_per_atom": 0, "magnetic_order": "antiferromagnetic"}, "notes_on_the_results": {"notes": ["With 2% less and more volume (steps of 0.02 in ln V), and the shape and atoms relaxed, in the same magnetic order, the pressure changes by +2.25 and −2.05 GPa, which is a bulk modulus of 108 GPa. Each 1% of volume changes a by 0.36% and c by 0.27%.", "The integral of the spin density's size, which is 1.49 μB per atom, changes by −0.08% when squeezed and by +0.08% when stretched, so d ln m/d ln V is 0.04.", "Its elastic constants didn't settle whether the structure is mechanically stable, and these results are for it with its symmetry kept."]}, "run_times": {"this_property": ["r²SCAN relaxation in a fixed cell, 6 runs (20 atoms, 256 k-points, spin-polarised): from 88 s (2 steps) to 2.0 min (3 steps) on 16 vCPUs (AMD EPYC), summing to 11 min."]}}